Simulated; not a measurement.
{"formula": "Yb2CdSb2", "space_group": "Cmc2_1", "property": "Seebeck coefficient against doping and temperature", "of": {"carriers": "electrons"}, "method": {"name": "Boltzmann equation at a constant relaxation time, on HSE06's bands with spin–orbit coupling, as our own script fitted them to its levels and r²SCAN's", "program": "The DFT code and BoltzTraP2 26.3.1", "known_error": "In our tests on five undoped semimetals at 300 K, it had the wrong sign in two, and missed the measured coefficients by 8 to 79 μV/K, while it gave another, Fe₂VAl, a false gap of about 1 eV. In later tests with the DFT code on ScAs and WSi₂, whose bands overlap by over 1 eV, it had the right signs, and missed their small coefficients by up to 7 μV/K. Our only test on a doped crystal whose bands overlap by over 0.1 eV in r²SCAN was Cu₃SbSe₄, which is really a semiconductor, and there it missed measured coefficients by up to 370 μV/K."}, "notes": ["BoltzTraP2 interpolated the bands from 471 k-points that symmetry leaves distinct, and misses further points near the edges by about 2 meV.", "Each mass is that of one parabolic band with as many electrons and the same conductivity or Seebeck coefficient. Those are of the electrons alone, and count the undoped crystal's own among them.", "The values without an axis are for grains of all orientations side by side.", "While one sign of carrier conducts, the coefficient depends on how the relaxation time changes with energy, and not on its length. The second set of values has scattering in proportion to the density of states, which in doped crystals missed measurements by more, nearly always falling short, and sometimes had the wrong sign. Among undoped semimetals it had the measured sign in CoSi, NbP, NbAs, TaAs and ScAs, but on r²SCAN's bands not in Fe₂VAl.", "Doping only moves the Fermi level in the static crystal's bands, which is crude at 10²¹ per cm³. Phonon drag and polarons are left out, and whether the crystal can be so doped or so heated isn't calculated.", "The remaining notes are on the crystal's structure and ground state.", "r²SCAN binds trivalent Yb too weakly, by about 0.6 eV for each Yb atom beyond its usual error, and divalent YbCl₂ by 0.4, in our tests against measurement."], "caution": "Some of these results are doubtful; see the notes after them.", "values": {"net_doping_per_cm3": [1e+18, 1e+19, 1e+20, 1e+21], "seebeck_coefficient_microvolt_per_K": {"300 K": [-15, -18, -30, null], "600 K": [-20, -25, -52, null], "900 K": [-26, -30, -61, null]}, "seebeck_coefficient_with_scattering_by_density_of_states_microvolt_per_K": {"300 K": [-16, -17, -27, null], "600 K": [-28, -30, -39, null], "900 K": [-41, -42, -44, null]}, "seebeck_coefficient_by_axis_microvolt_per_K": {"a": {"300 K": [-43, -44, -38, null], "600 K": [-64, -66, -68, null], "900 K": [-75, -78, -85, null]}, "b": {"300 K": [15, 13, -9, null], "600 K": [44, 39, -10, null], "900 K": [64, 60, 10, null]}, "c": {"300 K": [23, 22, -2, null], "600 K": [37, 35, -7, null], "900 K": [38, 35, -10, null]}}, "conductivity_over_relaxation_time_1e18_per_ohm_m_s": {"300 K": [9.5, 9.8, 14, null], "600 K": [11, 11, 15, null], "900 K": [13, 13, 16, null]}, "conductivity_over_relaxation_time_by_axis_1e18_per_ohm_m_s": {"a": {"300 K": [16, 17, 32, null], "600 K": [19, 20, 33, null], "900 K": [23, 24, 35, null]}, "b": {"300 K": [5.2, 5.1, 4.8, null], "600 K": [5.9, 5.8, 5.4, null], "900 K": [7.0, 6.8, 6.1, null]}, "c": {"300 K": [7.5, 7.2, 5.8, null], "600 K": [7.9, 7.7, 6.7, null], "900 K": [8.6, 8.4, 7.9, null]}}, "undoped_seebeck_coefficient_microvolt_per_K": {"300 K": -15, "600 K": -19, "900 K": -25}, "undoped_seebeck_coefficient_with_scattering_by_density_of_states_microvolt_per_K": {"300 K": -15, "600 K": -28, "900 K": -41}, "undoped_seebeck_coefficient_by_axis_microvolt_per_K": {"a": {"300 K": -43, "600 K": -63, "900 K": -75}, "b": {"300 K": 16, "600 K": 44, "900 K": 64}, "c": {"300 K": 23, "600 K": 37, "900 K": 38}}, "undoped_conductivity_over_relaxation_time_1e18_per_ohm_m_s": {"300 K": 9.5, "600 K": 11, "900 K": 13}, "undoped_conductivity_over_relaxation_time_by_axis_1e18_per_ohm_m_s": {"a": {"300 K": 16, "600 K": 19, "900 K": 23}, "b": {"300 K": 5.2, "600 K": 5.9, "900 K": 7.0}, "c": {"300 K": 7.5, "600 K": 7.9, "900 K": 8.6}}, "undoped_carriers_of_each_sign_per_cm3": {"300 K": 3.7e+19, "600 K": 4.6e+19, "900 K": 6.4e+19}, "fermi_level_above_the_conduction_band_bottom_eV": {"300 K": [0.12, 0.13, 0.24, null], "600 K": [0.12, 0.13, 0.24, null], "900 K": [0.13, 0.14, 0.23, null]}, "conductivity_mass_in_electron_masses": {"300 K": [0.21, 0.22, 0.23, null], "600 K": [0.22, 0.22, 0.24, null], "900 K": [0.24, 0.24, 0.25, null]}, "seebeck_mass_in_electron_masses": {"300 K": [0.33, 0.33, 0.33, null], "600 K": [0.33, 0.33, 0.33, null], "900 K": [0.33, 0.33, 0.33, null]}, "highest_power_factor_over_relaxation_time_1e10_W_per_m_K2_s": {"300 K": 1.7, "600 K": 5.7, "900 K": 10}, "doping_at_that_power_factor_per_cm3": {"300 K": 2e+20, "600 K": 2e+20, "900 K": 3e+20}, "seebeck_coefficient_at_that_power_factor_microvolt_per_K": {"300 K": -30, "600 K": -49, "900 K": -62}, "overlap_of_these_bands_eV": 0.28}, "structure": {"cell": {"a": 4.615, "b": 17.19, "c": 6.99}, "sites": [["Yb", "4a", 0, 0.019, 0], ["Yb", "4a", 0, 0.1954, 0.3054], ["Cd", "4a", 0, 0.3988, 0.179], ["Sb", "4a", 0, 0.1812, 0.8014], ["Sb", "4a", 0, 0.4313, 0.7736]], "relaxed_in": "r²SCAN+rVV10", "starting_structure": "a calculated one from the Materials Project"}, "ground_state": {"method": "r²SCAN+rVV10", "program": "dft", "energy_above_hull_meV_per_atom": 16, "magnetic_order": "none"}, "notes_on_the_results": {"notes": ["The bands are r²SCAN's, corrected by a fit to HSE06's own levels at 66 k-points. Near the edges the fit misses a point that is left out of it by about 28 meV, on average.", "The bands have an overlap of 0.28 eV, against an overlap of 0.16 eV in r²SCAN with spin–orbit coupling. A narrow gap or an overlap can change much with the method, and these results with it. HSE06 places f bands only roughly, so these results would be unreliable if the narrow f bands of Yb lay near a band edge, which this calculation doesn't tell.", "Within 0.3 eV of their bottom, the conduction bands have minima at the zone-boundary point k = (0, 1, 0) (one valley). Here k is in the reciprocal axes of the conventional cell. Near the valence band's top the fit misses one of HSE06's own levels by 62 meV. Valleys with a barrier of under 15 meV between them count as one.", "If the real crystal has a gap, even HSE06 may leave it too narrow or closed, since the structure was relaxed without one, which can move the bonds that set it.", "The undoped crystal's own electrons and holes change the coefficient by 10 μV/K or more up to 10²⁰ per cm³ at 300 K, up to 10²⁰ at 600 K and up to 10²⁰ at 900 K, and the second set's often at heavier doping and lower temperature too. Those values hang on the overlap, and on giving electrons and holes the same relaxation time.", "The undoped values hang on the overlap, and the coefficient above all on the assumption that electrons and holes have the same relaxation time.", "A null Seebeck coefficient at one doping is where the Fermi level would lie over 0.5 eV beyond the overlap, which wasn't calculated.", "The highest power factor is sought among the dopings of 10¹⁷ to 10²¹ per cm³ that give the coefficient the carriers' own sign, and leave the Fermi level within 0.5 eV of the overlap. At 300, 600 and 900 K its coefficient is under 100 μV/K in size, so the carriers' own conduction of heat would leave a poor thermoelectric.", "The remaining notes are on the crystal's structure and ground state.", "r²SCAN puts ytterbium's filled 4f states too high, which often closes a gap. In that functional the crystal's electrons nearly fill whole bands, so the real one may well be a semiconductor.", "Spin–orbit coupling takes the ground state's density of states at the Fermi level from 0.25 to 3.37 per eV per atom. So large a change may come from a sharp peak, and is then unreliable."]}, "run_times": {"this_property": ["r²SCAN single point, 2 runs (10 atoms): 16 s (36 k-points) and 56 s (360 k-points) on 4 vCPUs.", "r²SCAN single point with band energies, 2 runs (10 atoms, 162 k-points): 61 s (bands at 152 k-points) and 79 s (bands at 492 k-points) on 16 vCPUs (Intel Xeon).", "r²SCAN single point with band energies (10 atoms, 162 k-points, bands at 20 k-points): 55 s on 4 vCPUs (Intel Xeon).", "r²SCAN+SOC single point with band energies, 15 runs (10 atoms, 200 k-points): from 30 s (bands at 4 k-points) to 2.8 min (bands at 56 k-points) on 16 vCPUs, summing to 21 min.", "Gaussian-process model of a hybrid's correction to the bands, 5 runs: 2 to 5 s each on 4 vCPUs (AMD EPYC), summing to 19 s.", "HSE06+SOC single point with band energies, 9 runs (10 atoms, 36 k-points, bands at 6 k-points, light settings): 8.2 to 23 min each on 32 vCPUs (Intel Xeon), summing to 2.2 h.", "BoltzTraP2, band interpolation and Boltzmann transport (10 atoms, 40 bands, 471 irreducible k-points): 24 s on 4 vCPUs (AMD EPYC).", "BoltzTraP2, band interpolation and search for valleys (10 atoms, 40 bands, 471 irreducible k-points): 12 s on 4 vCPUs (AMD EPYC).", "Together these used 78 vCPU-hours."]}}